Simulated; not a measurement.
{"material": "Pnma SrRuO₃(010) on Fm-3m Co₂FeAl(100)", "family": "joints between two conductors", "design": {"substrate": "Co2FeAl", "film": "SrRuO3", "fit": 1}, "method": "One abrupt interface between two stoichiometric slabs in vacuum, at 0 K, with the film strained to the substrate. Indices are on the axes of each space group's standard setting. Each crystal was relaxed beforehand in r²SCAN+rVV10 in VASP. The learned potential PET-MAD ranked its faces and endings, and with D3 chose the arrangement, and but for magnetic metals and some other magnets set the film's thinning and inner displacements and each slab's far face, which DFT holds as they are. r²SCAN+rVV10 in our DFT code (PAW, 480 eV, dipole correction) relaxed up to 6 Å on each side of the interface, and the same atoms of each slab alone, for up to three pairs of endings. The values are those of the pair with the highest work of separation less the cost of its two cuts, which is the potential's less what the bare slabs gain in DFT.", "check_against_measurements": {"summary": "The works were compared with published values for 30 pairs. The 6 pairs of solid elements, whose values rest on estimated surface energies, were 0.27 J/m² off (root mean square), but the 24 of a metal on a carbide, nitride or boride, mostly measured as liquid drops and then raised by 28% (the median by which the solid metals' calculated surface energies exceed their liquids' measured surface tensions), were 1.3 J/m² too high on average, and their differences hardly beat predicting none (1.15 against 1.26 J/m²). The work functions of 41 faces, nearly all of elements, were 0.31 eV off, and 0.11 eV too low on average. Works between other compounds, and the distance, are unchecked. About a fifth of the library was added after this comparison: most of its magnets, ordered alloys and semimetals, every crystal of over 24 atoms, and those with Pr, Nd or a noble gas.", "properties": {"work of separation": {"bar": "missed, with an error in a change of 1.18 J/m², against a bar of 0.45 and 1.44 for predicting no change", "least_change_taken_as_resolved": "1.45 J/m²"}, "contact potential": {"bar": "missed, with an error in a change of 0.41 eV, against a bar of 0.30 and 0.82 for predicting no change", "least_change_taken_as_resolved": "0.45 eV"}}}, "warnings": ["Nothing tests how far the two crystals would react in time, or whether this interface could be grown. Other faces, endings or oxygen contents can give very different values."], "substrate": {"formula": "Co2FeAl", "space_group": "Fm-3m", "lattice_lengths_A": [5.644, 5.644, 5.644], "face": "(100)", "cells_in_the_ending": 1, "outer_planes_before_relaxing": "FeAl, Co₂ at 1.4 Å, FeAl at 2.8 Å", "on_the_relaxed_bare_face": "each element's outermost atom lies at a depth of 0.0 Å for Al, 0.1 Å for Fe and 1.4 Å for Co", "bare_work_function_eV": 4.01}, "film": {"formula": "SrRuO3", "space_group": "Pnma", "lattice_lengths_A": [5.531, 7.848, 5.568], "face": "(010)", "cells_in_the_ending": 1, "outer_planes_before_relaxing": "Ru₂O₂, O₂ at 0.5 Å, Sr₂O₂ at 2.2 Å", "on_the_relaxed_bare_face": "each element's outermost atom lies at a depth of 0.0 Å for O, 0.3 Å for Ru and 2.0 Å for Sr", "note": "The lattice lengths are the unstrained crystal's, and the bare levels the strained film's.", "bare_work_function_eV": 4.9}, "fit": "1 cell of SrRuO₃(010) on 2 of Co₂FeAl(100), with [001] along [001], in 31.9 Å² and 70 atoms; the film is strained by +2.0% and +1.4% in the plane and −1.9% along its normal", "values": {"work_of_separation_J_per_m2": 4.47, "shortest_distance_across_A": 1.79, "contact_potential_eV": 0.89}, "standard_errors": {}, "definitions": {"work_of_separation_J_per_m2": "The energy to part the interface into two relaxed slabs, with the film still strained.", "shortest_distance_across_A": "The shortest distance between an atom of the substrate and one of the film.", "contact_potential_eV": "The film's work function less the substrate's, on the bare faces that join."}, "search": ["the learned potential PET-MAD, with D3's dispersion, relaxed 32 placings of 4 pairs of endings, and has a work of separation of 5.53 J/m² for this one", "Co₂FeAl ends, before relaxing and in one cell of its face, in FeAl, Co₂ at 1.4 Å, FeAl at 2.8 Å", "SrRuO₃ ends, before relaxing and in one cell of its face, in Ru₂O₂, O₂ at 0.5 Å, Sr₂O₂ at 2.2 Å", "the potential has no spin, and was given Ni in place of Co and Cr in place of Fe", "in the search, ferromagnetic Co₂FeAl kept its bulk's structure throughout", "in the search, ferromagnetic SrRuO₃ kept its bulk's structure throughout"], "other_endings": [], "bonding": "shortest distance across 1.79 Å (O–Al, the film's atom first); contacts within 1.17 times their covalent radii and 0.7 Å of both atoms' shortest: O–Al 6.3 per nm² at 1.79–1.86 Å, O–Fe 6.3 per nm² at 1.89–1.97 Å, Ru–Al 3.1 per nm² at 2.56 Å, Ru–Fe 6.3 per nm² at 2.60–2.62 Å, Ru–Co 6.3 per nm² at 3.05 Å", "structure": {"cell_A": [[3.991, 3.991, 0.0], [-3.991, 3.991, 0.0], [0.0, 0.0, 38.4]], "symbols": "Co Co Fe Al Co Co Fe Al Co Co Fe Al Co Co Fe Al Co Co Fe Al Co Co Fe Al Co Co Fe Al Co Co Fe Al Co Co Fe Al Co Co Fe Al Sr Sr O O O O Ru Ru O O Sr Sr O O O O Ru Ru O O Sr Sr O O O O Ru Ru O O", "substrate_atoms": 40, "positions_from_the_learned_potential_A": [[0.0, 2.0, 7.11], [-2.0, 3.99, 7.11], [0.0, 0.0, 8.52], [2.0, 2.0, 8.52], [-2.0, 3.99, 9.93], [0.0, 2.0, 9.93], [2.0, 2.0, 11.35], [0.0, 0.0, 11.35], [0.0, 2.0, 12.76], [-2.0, 3.99, 12.76], [0.0, 0.0, 14.17], [2.0, 2.0, 14.17], [-2.0, 3.99, 15.58], [0.0, 2.0, 15.58], [2.0, 2.0, 16.99], [0.0, 0.0, 16.99], [0.0, 2.0, 18.4], [-2.0, 3.99, 18.4], [0.0, 0.0, 19.81], [2.0, 2.0, 19.81], [0.0, 5.99, 7.11], [2.0, 3.99, 7.11], [0.0, 3.99, 8.52], [-2.0, 2.0, 8.52], [2.0, 3.99, 9.93], [-0.0, 5.99, 9.93], [2.0, 5.99, 11.35], [0.0, 3.99, 11.35], [0.0, 5.99, 12.76], [2.0, 3.99, 12.76], [0.0, 3.99, 14.17], [2.0, 5.99, 14.17], [2.0, 3.99, 15.58], [0.0, 5.99, 15.58], [2.0, 5.99, 16.99], [0.0, 3.99, 16.99], [0.0, 5.99, 18.4], [2.0, 3.99, 18.4], [0.0, 3.99, 19.81], [2.0, 5.99, 19.81], [1.96, 3.94, 31.29], [-2.0, 3.96, 31.29], [0.31, 6.06, 31.29], [-0.13, 1.63, 31.29], [-0.16, 3.86, 29.58], [2.07, 2.1, 29.58], [0.07, 1.86, 29.36], [0.07, 5.86, 29.36], [-3.69, 3.86, 29.14], [2.07, 5.62, 29.14], [2.17, 3.78, 27.44], [-1.85, 3.76, 27.44], [-0.16, 5.65, 27.44], [0.28, 2.1, 27.44], [2.07, 5.62, 25.73], [-3.69, 3.86, 25.73], [0.07, 5.86, 25.51], [0.07, 1.86, 25.51], [2.07, 2.1, 25.29], [-0.16, 3.86, 25.29], [1.96, 3.94, 23.59], [-2.0, 3.96, 23.59], [0.31, 6.06, 23.59], [-0.13, 1.63, 23.59], [-0.16, 3.86, 21.88], [2.07, 2.1, 21.88], [0.07, 1.86, 21.66], [0.07, 5.86, 21.66], [-3.69, 3.86, 21.44], [2.07, 5.62, 21.44]], "relaxed_positions_A": [[0.0, 2.0, 7.11], [-2.0, 3.99, 7.11], [0.0, 0.0, 8.52], [2.0, 2.0, 8.52], [-2.0, 3.99, 9.93], [0.0, 2.0, 9.93], [2.0, 2.0, 11.35], [0.0, 0.0, 11.35], [0.0, 2.0, 12.76], [-2.0, 3.99, 12.76], [0.0, 0.0, 14.17], [2.0, 2.0, 14.17], [-2.0, 3.99, 15.58], [-0.0, 1.99, 15.59], [1.99, 1.99, 16.98], [-0.0, 0.0, 16.99], [0.01, 2.0, 18.44], [-1.99, 4.0, 18.41], [0.04, 0.0, 19.74], [1.99, 2.07, 19.88], [0.0, 5.99, 7.11], [2.0, 3.99, 7.11], [0.0, 3.99, 8.52], [-2.0, 2.0, 8.52], [2.0, 3.99, 9.93], [0.0, 5.99, 9.93], [2.0, 5.99, 11.35], [0.0, 3.99, 11.35], [0.0, 5.99, 12.76], [2.0, 3.99, 12.76], [0.0, 3.99, 14.17], [2.0, 5.99, 14.17], [2.0, 3.99, 15.58], [0.0, 5.99, 15.58], [1.99, 5.99, 16.98], [0.0, 3.99, 16.98], [-0.02, 5.98, 18.44], [1.99, 3.98, 18.39], [-0.05, 4.0, 19.8], [1.99, 5.93, 19.78], [1.9, 4.07, 31.26], [-2.06, 4.09, 31.26], [0.25, 6.19, 31.26], [-0.2, 1.76, 31.26], [-0.22, 3.99, 29.56], [2.01, 2.23, 29.56], [0.01, 2.0, 29.34], [0.01, 5.99, 29.34], [-3.75, 3.99, 29.12], [2.01, 5.75, 29.12], [2.11, 3.91, 27.41], [-1.91, 3.89, 27.41], [-0.22, 5.78, 27.41], [0.22, 2.23, 27.41], [2.01, 5.79, 25.71], [-3.78, 3.99, 25.7], [0.0, 5.97, 25.47], [0.02, 2.0, 25.47], [2.01, 2.2, 25.26], [-0.19, 3.99, 25.27], [1.94, 4.07, 23.51], [-2.06, 4.05, 23.52], [0.24, 6.14, 23.56], [-0.17, 1.79, 23.56], [-0.18, 4.01, 21.77], [1.99, 2.19, 21.74], [-0.01, 2.02, 21.49], [-0.01, 6.0, 21.49], [-3.78, 4.01, 21.62], [1.99, 5.76, 21.56]], "largest_force_eV_per_A": 0.07}, "run_times": ["structure search with the learned potential PET-MAD and D3 (70 atoms): 128 s on 16 vCPUs (AMD EPYC).", "r²SCAN+rVV10 relaxation of a slab in our DFT code, 3 runs (30 to 70 atoms): 145 to 1,514 s each on 16 vCPUs (AMD EPYC, Intel Xeon).", "r²SCAN+rVV10 single point of a slab in our DFT code, 3 runs (30 to 70 atoms): 93 to 489 s each on 16 vCPUs (Intel Xeon)."]}